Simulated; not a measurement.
{"formula": "NaCa2InCl8", "space_group": "P2/m", "property": "electric field gradients and quadrupole couplings", "method": {"name": "r²SCAN+rVV10", "program": "dft", "known_error": "In our tests on 74 crystals, 83 quadrupole couplings of various elements lay typically 10% from the measured ones, and within 25% four times in five, though small ones can be far off."}, "notes": ["The gradients are for atoms at rest. Vzz is the tensor's principal value of largest size. A coupling is the size of eQVzz/h, for the isotope's tabulated quadrupole moment Q (Stone, IAEA, INDC(NDS)-0833, 2021). A site's number counts its element's sites in the structure's order.", "Spin–orbit coupling is left out, which can move the gradients at and beside In. In our tests it moved some heavy elements' by next to nothing, and Bi's in Bi₂Se₃ by over half.", "The remaining notes are on the crystal's structure and ground state.", "The gap of a halide in r²SCAN+rVV10 is typically 25 to 35% too narrow, by our tests."], "caution": "Some of these results are doubtful; see the notes after them.", "values": {"sites": {"Na": {"Vzz_1e21_V_per_m2": -0.65, "asymmetry": 0.98, "isotope": "23Na", "quadrupole_coupling_size_MHz": 1.64, "highest_NQR_line_MHz": 0.944}, "Ca": {"Vzz_1e21_V_per_m2": -0.97, "asymmetry": 0.99, "isotope": "43Ca", "quadrupole_coupling_size_MHz": 0.961, "highest_NQR_line_MHz": 0.184}, "In": {"Vzz_1e21_V_per_m2": 6.29, "asymmetry": 0.22, "isotope": "115In", "quadrupole_coupling_size_MHz": 117, "highest_NQR_line_MHz": 19.5}, "Cl1": {"Vzz_1e21_V_per_m2": -3.1, "asymmetry": 0.19, "Vzz_axis": "at 85° to its shortest bond (to Ca)", "isotope": "35Cl", "quadrupole_coupling_size_MHz": 6.13, "highest_NQR_line_MHz": 3.08}, "Cl2": {"Vzz_1e21_V_per_m2": 10.9, "asymmetry": 0.55, "Vzz_axis": "towards a neighbouring In", "isotope": "35Cl", "quadrupole_coupling_size_MHz": 21.5, "highest_NQR_line_MHz": 11.3}, "Cl3": {"Vzz_1e21_V_per_m2": 13.1, "asymmetry": 0.35, "Vzz_axis": "towards a neighbouring In", "isotope": "35Cl", "quadrupole_coupling_size_MHz": 25.8, "highest_NQR_line_MHz": 13.2}}}, "structure": {"cell": {"a": 6.046, "b": 8.134, "c": 6.36, "beta": 90.18}, "sites": [["Na", "1a", 0, 0, 0], ["Ca", "2l", 0.5, 0.2464, 0.5], ["In", "1b", 0, 0.5, 0], ["Cl", "2m", 0.2644, 0, 0.3384], ["Cl", "2n", 0.2477, 0.5, 0.3335], ["Cl", "4o", 0.2325, 0.2745, 0.8479]], "relaxed_in": "r²SCAN+rVV10", "starting_structure": "a calculated one from the Alexandria database"}, "ground_state": {"method": "r²SCAN+rVV10", "program": "dft", "energy_above_hull_meV_per_atom": 26, "magnetic_order": "none"}, "notes_on_the_results": {"notes": ["By Löwdin's projections, Cl1's p orbital along the axis of Vzz holds 1.90 electrons, and the two across it 1.85 each on average; Cl2's p orbital along the axis of Vzz holds 1.71 electrons, and the two across it 1.89 each on average; Cl3's p orbital along the axis of Vzz holds 1.69 electrons, and the two across it 1.91 each on average. These counts move charge from anions to cations, so they compare only between sites with like neighbours, and to about 0.03 electron. In our tests such counts followed large changes of a gradient, but not always those of about 10%.", "Where the asymmetry is near 1, Vzz's sign and axis say little."]}, "run_times": {"this_property": ["r²SCAN+rVV10 single point with electric field gradients (12 atoms, 120 k-points): 12 s on 16 vCPUs (Intel Xeon).", "r²SCAN+rVV10 single point (12 atoms, 120 k-points): 16 s on 16 vCPUs (Intel Xeon).", "Together these used 7.5 vCPU-minutes."]}}